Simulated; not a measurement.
{"series": "Ions by the loss of NHMe from Hf(NHMe)X3, in the gas", "what_changes": "the ligand X", "about": "These values are gathered from the members' own records, and the series may have further members that aren't given here. A pair of members is compared in the methods that have both. The methods disagree on it if two put it in opposite orders, each by more than any stated margin, and it's otherwise too close to tell if one is within that margin. Signs are counted likewise. A percentage is null where the mean size is within the margin. Agreement between methods doesn't show that they're right.", "quantities": [{"quantity": "the threshold at 0 K of dissociative attachment, with the electron on what is lost, in eV", "methods_and_checks": ["A threshold is the least energy that an electron has to bring for the parts at rest, with no barrier or resonance calculated, and a negative one means that the step gives out energy. Single points in PySCF, in a triple-zeta basis with diffuse functions (quadruple zeta for CCSD(T)), on ωB97X-D3(BJ) structures, with a shared spin–orbit shift and, unless the value is vertical, zero-point energy. A member may never have been made. Each ion has the lowest form that any start reached. Other isomers weren't searched for, and may lie lower. Thresholds of attachment aren't checked against measurements."], "members": [{"member": "e⁻ + HfCl3(NHMe) → HfCl3 + NHMe⁻ (X = Cl)", "ωB97M-V": 4.03, "PBE0-D3(BJ)": 4.03, "r²SCAN-D4": 3.98, "B2GP-PLYP-D3(BJ)": 4.13, "CCSD(T)": 4.0}, {"member": "e⁻ + Hf(NHMe)(NMe2)3 → Hf(NMe2)3 + NHMe⁻ (X = NMe2, dimethylamido)", "ωB97M-V": 3.97, "PBE0-D3(BJ)": 3.88, "r²SCAN-D4": 3.8, "B2GP-PLYP-D3(BJ)": 3.99}, {"member": "e⁻ + Hf(NHMe)(OMe)3 → Hf(OMe)3 + NHMe⁻ (X = OMe, methoxo)", "ωB97M-V": 3.8, "PBE0-D3(BJ)": 3.73, "r²SCAN-D4": 3.66, "B2GP-PLYP-D3(BJ)": 3.83}], "agreement": {"margin": 0.05, "all methods": {"on_each_member's_sign": {"agree": 3, "disagree": 0}, "on_each_pair's_order": {"agree": 3, "disagree": 0}}, "PBE0-D3(BJ) against ωB97M-V": {"on_each_member's_sign": {"agree": 3, "disagree": 0}, "on_each_pair's_order": {"agree": 3, "disagree": 0}, "mean_difference": -0.0533, "mean_absolute_difference_as_percent_of_the_mean_size": 1.4, "mean_absolute_difference_in_changes_between_members_as_percent_of_their_mean_size": 39.1}, "r²SCAN-D4 against ωB97M-V": {"on_each_member's_sign": {"agree": 3, "disagree": 0}, "on_each_pair's_order": {"agree": 3, "disagree": 0}, "mean_difference": -0.12, "mean_absolute_difference_as_percent_of_the_mean_size": 3.1, "mean_absolute_difference_in_changes_between_members_as_percent_of_their_mean_size": 52.2}, "B2GP-PLYP-D3(BJ) against ωB97M-V": {"on_each_member's_sign": {"agree": 3, "disagree": 0}, "on_each_pair's_order": {"agree": 3, "disagree": 0}, "mean_difference": 0.05, "mean_absolute_difference_as_percent_of_the_mean_size": 1.3, "mean_absolute_difference_in_changes_between_members_as_percent_of_their_mean_size": 34.8}}}, {"quantity": "the threshold at 0 K of dissociative ionisation, in eV", "methods_and_checks": ["A threshold is the least energy that an electron has to bring for the parts at rest, with no barrier or resonance calculated, and a negative one means that the step gives out energy. Single points in PySCF, in a triple-zeta basis with diffuse functions (quadruple zeta for CCSD(T)), on ωB97X-D3(BJ) structures, with a shared spin–orbit shift and, unless the value is vertical, zero-point energy. A member may never have been made. Each ion has the lowest form that any start reached. Other isomers weren't searched for, and may lie lower. The check that follows covers only the members that are marked as within it. On 16 measured thresholds of dissociative ionisation (of halomethanes, three hydrides and three carbonyls), ωB97M-V is off by a mean of 0.25 eV (2.1%), which passes the limit of 3% that was set beforehand, as do its trends."], "members": [{"member": "e⁻ + HfCl3(NHMe) → HfCl3⁺ + NHMe + 2 e⁻ (X = Cl)", "ωB97M-V": 12.2, "PBE0-D3(BJ)": 12.05, "r²SCAN-D4": 12.01, "B2GP-PLYP-D3(BJ)": 12.24, "CCSD(T)": 12.24}, {"member": "e⁻ + Hf(NHMe)(NMe2)3 → Hf(NMe2)3⁺ + NHMe + 2 e⁻ (X = NMe2, dimethylamido)", "ωB97M-V": 9.59, "PBE0-D3(BJ)": 9.39, "r²SCAN-D4": 9.3, "B2GP-PLYP-D3(BJ)": 9.52}, {"member": "e⁻ + Hf(NHMe)(OMe)3 → Hf(OMe)3⁺ + NHMe + 2 e⁻ (X = OMe, methoxo)", "ωB97M-V": 10.12, "PBE0-D3(BJ)": 9.97, "r²SCAN-D4": 9.91, "B2GP-PLYP-D3(BJ)": 10.09}], "agreement": {"margin": 0.05, "all methods": {"on_each_member's_sign": {"agree": 3, "disagree": 0}, "on_each_pair's_order": {"agree": 3, "disagree": 0}}, "PBE0-D3(BJ) against ωB97M-V": {"on_each_member's_sign": {"agree": 3, "disagree": 0}, "on_each_pair's_order": {"agree": 3, "disagree": 0}, "mean_difference": -0.167, "mean_absolute_difference_as_percent_of_the_mean_size": 1.6, "mean_absolute_difference_in_changes_between_members_as_percent_of_their_mean_size": 1.9}, "r²SCAN-D4 against ωB97M-V": {"on_each_member's_sign": {"agree": 3, "disagree": 0}, "on_each_pair's_order": {"agree": 3, "disagree": 0}, "mean_difference": -0.23, "mean_absolute_difference_as_percent_of_the_mean_size": 2.2, "mean_absolute_difference_in_changes_between_members_as_percent_of_their_mean_size": 3.8}, "B2GP-PLYP-D3(BJ) against ωB97M-V": {"on_each_member's_sign": {"agree": 3, "disagree": 0}, "on_each_pair's_order": {"agree": 3, "disagree": 0}, "mean_difference": -0.02, "mean_absolute_difference_as_percent_of_the_mean_size": 0.4, "mean_absolute_difference_in_changes_between_members_as_percent_of_their_mean_size": 4.2}}}, {"quantity": "the threshold at 0 K of dissociative attachment, with the electron on what remains, in eV", "methods_and_checks": ["A threshold is the least energy that an electron has to bring for the parts at rest, with no barrier or resonance calculated, and a negative one means that the step gives out energy. Single points in PySCF, in a triple-zeta basis with diffuse functions (quadruple zeta for CCSD(T)), on ωB97X-D3(BJ) structures, with a shared spin–orbit shift and, unless the value is vertical, zero-point energy. A member may never have been made. Each ion has the lowest form that any start reached. Other isomers weren't searched for, and may lie lower. Thresholds of attachment aren't checked against measurements."], "members": [{"member": "e⁻ + HfCl3(NHMe) → HfCl3⁻ + NHMe (X = Cl)", "ωB97M-V": 3.08, "PBE0-D3(BJ)": 3.1, "r²SCAN-D4": 3.13, "B2GP-PLYP-D3(BJ)": 3.16, "CCSD(T)": 2.99}, {"member": "e⁻ + Hf(NHMe)(NMe2)3 → Hf(NMe2)3⁻ + NHMe (X = NMe2, dimethylamido)", "ωB97M-V": 4.25, "PBE0-D3(BJ)": 4.05, "r²SCAN-D4": 3.97, "B2GP-PLYP-D3(BJ)": 4.15}, {"member": "e⁻ + Hf(NHMe)(OMe)3 → Hf(OMe)3⁻ + NHMe (X = OMe, methoxo)", "ωB97M-V": 3.85, "PBE0-D3(BJ)": 3.72, "r²SCAN-D4": 3.69, "B2GP-PLYP-D3(BJ)": 3.82}], "agreement": {"margin": 0.05, "all methods": {"on_each_member's_sign": {"agree": 3, "disagree": 0}, "on_each_pair's_order": {"agree": 3, "disagree": 0}}, "PBE0-D3(BJ) against ωB97M-V": {"on_each_member's_sign": {"agree": 3, "disagree": 0}, "on_each_pair's_order": {"agree": 3, "disagree": 0}, "mean_difference": -0.103, "mean_absolute_difference_as_percent_of_the_mean_size": 3.1, "mean_absolute_difference_in_changes_between_members_as_percent_of_their_mean_size": 18.8}, "r²SCAN-D4 against ωB97M-V": {"on_each_member's_sign": {"agree": 3, "disagree": 0}, "on_each_pair's_order": {"agree": 3, "disagree": 0}, "mean_difference": -0.13, "mean_absolute_difference_as_percent_of_the_mean_size": 4.4, "mean_absolute_difference_in_changes_between_members_as_percent_of_their_mean_size": 28.2}, "B2GP-PLYP-D3(BJ) against ωB97M-V": {"on_each_member's_sign": {"agree": 3, "disagree": 0}, "on_each_pair's_order": {"agree": 3, "disagree": 0}, "mean_difference": -0.0167, "mean_absolute_difference_as_percent_of_the_mean_size": 1.9, "mean_absolute_difference_in_changes_between_members_as_percent_of_their_mean_size": 15.4}}}]}